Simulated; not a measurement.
{"formula": "Mg2Pt9Ge", "space_group": "P4/mmm", "property": "Bader charges", "method": {"name": "r²SCAN, with Bader's analysis of the density", "program": "our DFT code", "known_error": "In our tests on over 100 crystals, our DFT code's and VASP's mean charges of an element differed by 0.01 e in the median, and by about 0.3 e at most, in perchlorates, where our DFT code's match a calculation with all the electrons."}, "notes": ["Sites are numbered by element in the order of the structure's list, and are given only where an element's atoms differ by 0.05 e or more.", "A Bader charge is not an oxidation state: in a salt it's usually smaller, and in an alloy it also counts how the atoms share the space.", "Our own script averages the atoms' charges, and gives any maximum of the density on a bond between two like atoms of a non-metal or metalloid to those atoms.", "Electrons between the atoms, as in an electride, count as an atom's unless the density has a maximum there.", "The values leave out spin–orbit coupling."], "values": {"mean_charges_e": {"Mg": 1.66, "Pt": -0.46, "Ge": 0.8}, "charges_of_unlike_sites_e": {"Pt1": -0.3, "Pt2": -0.55, "Pt3": -0.54, "Pt4": -0.41}, "mean_basin_volumes_Å3": {"Mg": 4.9, "Pt": 17.8, "Ge": 11.9}}, "structure": {"cell": {"a": 3.919, "c": 11.831}, "sites": [["Mg", "2g", 0, 0, 0.3349], ["Pt", "1c", 0.5, 0.5, 0], ["Pt", "2e", 0, 0.5, 0.5], ["Pt", "2h", 0.5, 0.5, 0.3332], ["Pt", "4i", 0, 0.5, 0.1669], ["Ge", "1a", 0, 0, 0]], "relaxed_in": "r²SCAN", "starting_structure": "a calculated one from the Alexandria database"}, "ground_state": {"method": "r²SCAN", "program": "our DFT code", "energy_above_hull_meV_per_atom": 27, "magnetic_order": "none"}, "run_times": {"this_property": ["Our DFT code, r²SCAN single point with Bader charges (12 atoms, 486 k-points): 32 s on 4 vCPUs (AMD EPYC)."]}}